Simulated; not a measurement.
{"formula": "Pt2In2O7", "space_group": "Fd-3m", "property": "lattice thermal conductivity", "of": {"temperature_K": 300}, "method": {"name": "the phonons' Boltzmann equation with three-phonon, four-phonon and isotope scattering, and wave-like tunnelling between branches, on forces from r²SCAN", "program": "The DFT code, phono3py 4.13 and FourPhonon 1.3, with our own scripts for the force constants", "known_error": "In our test of r²SCAN near 300 K on 44 crystals that are bonded in three dimensions, it lay typically 13% above single crystals' measured values and 50% above polycrystals', and one in ten was off by a factor of 2."}, "notes": ["The conductivity is a mean over directions, for the perfect lattice as it is at 0 K, whether or not that survives to this temperature.", "The force constants were fitted to the forces in 32 randomly displaced supercells, with Born charges found by perturbation theory with r²SCAN.", "The strongest bonds set the cubic forces' share, which says little of a loosely held atom.", "The carriers' medians are weighted by the heat that each mode carries, and that of the free path needn't be the product of the other two. These medians follow whichever modes still carry the heat, so more scattering can raise them.", "Branches are counted from the lowest at each wavevector.", "The phonons' mesh has 343 wavevectors, and a listed mode's share of the heat is that of all its equivalent wavevectors together. The modes nearest Γ also stand for the longer waves that the mesh misses, so their shares, and those of the lowest frequencies, depend on the mesh.", "Tunnelling between branches is in the conductivity, and is left out of the shares of the heat and of the medians.", "The crystal is taken as perfectly ordered, and any mixing of its elements on one kind of site, as in a solid solution, would usually lower the conductivity, and greatly if their masses differ widely.", "Wavevectors q are in the reciprocal axes of the conventional cell.", "The values leave out spin–orbit coupling.", "The remaining notes are on the crystal's structure and ground state.", "In our tests on compounds of Rh, Ir, Pd, Pt or Au with oxygen or a halogen, the gap in r²SCAN was typically 30 to 50% narrower than HSE06's, which may itself be too wide.", "With spin–orbit coupling a gap in r²SCAN is usually too narrow, so it needn't be nearer the real one than the gap without."], "structure": {"origin_choice": 2, "cell": {"a": 9.993}, "sites": [["Pt", "16c", 0, 0, 0], ["In", "16d", 0.5, 0.5, 0.5], ["O", "8b", 0.375, 0.375, 0.375], ["O", "48f", 0.3426, 0.125, 0.125]], "relaxed_in": "r²SCAN", "starting_structure": "a calculated one from the Materials Project"}, "values": {"conductivity_W_per_m_K": 16, "isotopically_pure_conductivity_W_per_m_K": 16, "conductivity_in_100_nm_grains_W_per_m_K": 6.9, "frequency_below_which_heat_is_carried_in_100_nm_grains_cm-1": {"50%": 92, "90%": 202}, "percent_of_heat_by_the_lowest_three_branches_in_100_nm_grains": 58, "lattice_thermal_diffusivity_mm2_per_s": 5.9, "isochoric_heat_capacity_MJ_per_m3_K": 2.69, "heat_carriers": {"median_free_path_nm": 120, "median_speed_km_per_s": 3.3, "median_lifetime_ps": 39, "percent_of_heat_capacity_that_carries_half_the_heat": 0.56}, "frequency_below_which_heat_is_carried_cm-1": {"50%": 55, "90%": 145}, "percent_of_heat_by_frequency_cm-1": {"0 to 40": 26, "40 to 60": 32, "60 to 80": 10, "80 to 100": 11, "100 to 120": 5, "120 to 140": 6, "140 to 160": 3, "160 to 180": 1, "180 to 200": 2, "over 200": 4}, "percent_of_heat_by_branch": {"1": 23, "2": 34, "3": 22, "4": 0, "5": 0, "6": 3, "7 to 66": 17}, "modes_that_carry_the_most_heat": [{"branch": 1, "at": "q = (1/7, 1/7, 1/7)", "equivalent_wavevectors": 8, "frequency_cm-1": 28, "speed_km_per_s": 3.4, "lifetime_ps": 210, "percent_of_heat": 10.7}, {"branch": 2, "at": "q = (1/7, 1/7, 1/7)", "equivalent_wavevectors": 8, "frequency_cm-1": 28, "speed_km_per_s": 3.4, "lifetime_ps": 210, "percent_of_heat": 10.7}, {"branch": 2, "at": "q = (2/7, 2/7, 0)", "equivalent_wavevectors": 12, "frequency_cm-1": 46, "speed_km_per_s": 3.3, "lifetime_ps": 140, "percent_of_heat": 7.9}, {"branch": 3, "at": "q = (2/7, 0, 0)", "equivalent_wavevectors": 6, "frequency_cm-1": 59, "speed_km_per_s": 6.0, "lifetime_ps": 63, "percent_of_heat": 7.2}, {"branch": 3, "at": "q = (1/7, 1/7, 1/7)", "equivalent_wavevectors": 8, "frequency_cm-1": 50, "speed_km_per_s": 5.9, "lifetime_ps": 41, "percent_of_heat": 6.4}, {"branch": 3, "at": "q = (3/7, 1/7, 1/7)", "equivalent_wavevectors": 24, "frequency_cm-1": 94, "speed_km_per_s": 5.5, "lifetime_ps": 16, "percent_of_heat": 4.3}, {"branch": 2, "at": "q = (3/7, 1/7, 1/7)", "equivalent_wavevectors": 24, "frequency_cm-1": 52, "speed_km_per_s": 3.1, "lifetime_ps": 36, "percent_of_heat": 3.2}, {"branch": 2, "at": "q = (3/7, 3/7, 1/7)", "equivalent_wavevectors": 24, "frequency_cm-1": 69, "speed_km_per_s": 2.9, "lifetime_ps": 42, "percent_of_heat": 3.1}], "heat_capacity_weighted_anharmonic_linewidth_percent_of_frequency": 1.2, "cubic_forces_at_classical_thermal_displacements_percent_of_harmonic": 11, "four_phonon_percent_of_heat_carrying_phonons_scattering": 7, "tunnelling_percent_of_conductivity": 3}, "ground_state": {"method": "r²SCAN", "program": "dft", "energy_above_hull_meV_per_atom": 0, "magnetic_order": "none"}, "notes_on_the_results": {"notes": ["The conductivity would be 8% higher without four-phonon scattering, and 1% higher in the relaxation-time approximation.", "Our own correction for the longest sound waves, which phono3py's mesh samples poorly, gives 19% of the conductivity.", "The grains' walls are taken to scatter every phonon. The conductivity in grains includes 0.41 W/(m K) of tunnelling, which was calculated again with the walls' scattering added to the modes' widths.", "By the fitted force constants, the lowest optical mode at Γ is 101 cm⁻¹, with 99% of its kinetic energy on In; and the lowest mode of the waves that double the cell, at L, is 86 cm⁻¹, moving the atoms mostly across the wavevector, with 72% of its kinetic energy on In and 19% on Pt. A mode can be low because its atoms are heavy, so these shares needn't show which atom is held most loosely.", "A separate calculation of its harmonic spectrum, by frozen waves, found no imaginary mode at its own wavevectors."]}, "run_times": {"this_property": ["Drawing of randomly displaced supercells: 2 s on 4 vCPUs (AMD EPYC).", "r²SCAN single point, 24 runs: from 9 s (110 atoms, 2 k-points) to 25 s (110 atoms, 2×2×2 k-mesh) on 16 vCPUs (AMD EPYC), summing to 5.4 min.", "r²SCAN single point, 12 runs: from 18 s (66 atoms, 4 k-points) to 22 s (88 atoms, 2 k-points) on 4 vCPUs (AMD EPYC), summing to 4.0 min.", "r²SCAN DFPT permittivity and Born charges with their ground state (22 atoms, 4×4×4 k-mesh, further k-points of its own for the field's response): 15 s on 16 vCPUs (AMD EPYC).", "phono3py and FourPhonon, phonon Boltzmann transport with three-phonon scattering and randomly sampled four-phonon processes, after a fit of force constants to given forces (22 atoms, 343 three-phonon q-points): 1.9 min on 16 vCPUs (Intel Xeon).", "Together these used 2.3 vCPU-hours."]}}